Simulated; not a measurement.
{"formula": "CaAl2", "space_group": "P6_3/mmc", "property": "Bader charges", "method": {"name": "r²SCAN, with Bader's analysis of the density", "program": "our DFT code", "known_error": "In our tests on over 100 crystals, our DFT code's and VASP's mean charges of an element differed by 0.01 e in the median, and by about 0.3 e at most, in perchlorates, where our DFT code's match a calculation with all the electrons."}, "notes": ["Sites are numbered by element in the order of the structure's list, and are given only where an element's atoms differ by 0.05 e or more.", "A Bader charge is not an oxidation state: in a salt it's usually smaller, and in an alloy it also counts how the atoms share the space.", "Our own script averages the atoms' charges, and gives any maximum of the density on a bond between two like atoms of a non-metal or metalloid to those atoms.", "Electrons between the atoms, as in an electride, count as an atom's unless the density has a maximum there."], "structure": {"cell": {"a": 5.635, "c": 9.281}, "sites": [["Ca", "4f", "1/3", "2/3", 0.067], ["Al", "2a", 0, 0, 0], ["Al", "6h", 0.8313, 0.6626, 0.25]], "relaxed_in": "r²SCAN", "starting_structure": "a calculated one from the Alexandria database"}, "values": {"mean_charges_e": {"Ca": 1.27, "Al": -0.63}, "charges_of_unlike_sites_e": {"Al1": -0.56, "Al2": -0.66}, "mean_basin_volumes_Å3": {"Ca": 14.6, "Al": 24.6}}, "ground_state": {"method": "r²SCAN", "program": "our DFT code", "energy_above_hull_meV_per_atom": 16, "magnetic_order": "none"}, "notes_on_the_results": {"notes": ["The remaining notes are on the crystal's structure and ground state.", "The crystal lies 16 meV per atom above another structure of this formula, a measured one (COD 1010450) in space group Fd-3m."]}, "run_times": {"this_property": ["Our DFT code, r²SCAN single point with Bader charges (12 atoms, 486 k-points): 17 s on 4 vCPUs (AMD EPYC)."]}}